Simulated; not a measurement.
{"formula": "Rb3Na2CuF9", "space_group": "P-3m1", "property": "orbital make-up of the electronic states", "method": {"name": "r²SCAN, with Löwdin's projections of the states", "program": "our DFT code", "known_error": "In our tests on 61 crystals, our DFT code and VASP agreed within 0.05 eV on a centre and 1 point on a share nine times in ten, but another choice of orbitals often changes a share by 10 to 60% of itself, and typically moves a centre by 0.1 eV, or by 0.3 for an early metal's d and 0.7 for a metal's p."}, "notes": ["Our DFT code projects the states on free atoms' orbitals, made orthogonal by Löwdin's method, and our own script averages over energy, so counts and shares are approximate.", "A shell's centre is the mean energy of the middle 80% of its filled states, over all its element's atoms, and its marks are the means around their 10% and 90% points. Its count includes its share of the bonds, so a formally empty shell has one too.", "What a shell has below the lowest energy that is counted, as in the 2s bands of N, O and F, is left out, so its count can be short.", "Energies are from the Fermi level, and states are counted down to −12 eV, or −17 for Rb 4p. A shell may have gaps between its marks, so its centre is a mean and needn't be a level. Weight in a distant band can pull a mark far out, and the centre too.", "Densities of states are of both spins, and are converged to about 5%, except beside narrow peaks and in dips. Those at the Fermi level are averaged over about 0.1 eV, so beside a steep edge they take in its tail.", "The empty d shell of Rb isn't projected on, though those of Ca, Sr and Ba are. So the other atoms' figures take in part of that weight, and can read up to about a fifth higher than they would beside one of those three.", "The rest of the states lies in shells that aren't named, such as most elements' outer s, or in no orbital, as between the atoms. Most metals' empty p shells aren't projected on, so their neighbours' counts and shares take in part of that weight.", "These states are calculated without spin–orbit coupling, which would split Rb 4p.", "The remaining notes are on the crystal's structure and ground state.", "Without a U, r²SCAN can turn an insulating oxide or halide with moments into a metal.", "r²SCAN can give a metal moments that are too large, or that the real one lacks, and can choose the wrong order."], "structure": {"cell": {"a": 5.916, "c": 7.499}, "sites": [["Rb", "1a", 0, 0, 0], ["Rb", "2d", "1/3", "2/3", 0.3227], ["Na", "2d", "1/3", "2/3", 0.8106], ["Cu", "1b", 0, 0, 0.5], ["F", "3e", 0.5, 0, 0], ["F", "6i", 0.1503, 0.8497, 0.6442]], "relaxed_in": "r²SCAN", "starting_structure": "a calculated one from the Alexandria database"}, "values": {"filled_shells": {"Rb 4p": {"electrons_per_atom": 6.0, "centre_eV": -6.95, "lower_mark_eV": -7.1, "upper_mark_eV": -6.7}, "Cu 3d": {"electrons_per_atom": 8.7, "centre_eV": -3.24, "lower_mark_eV": -5.2, "upper_mark_eV": -0.6}, "F 2p": {"electrons_per_atom": 5.7, "centre_eV": -1.41, "lower_mark_eV": -3.4, "upper_mark_eV": -0.6}}, "states_at_the_fermi_level_per_eV_per_atom": 0.73, "mean_states_per_eV_per_atom_in_ranges_from_the_fermi_level": {"−1.5 to 0 eV": 1.74, "−0.3 to 0 eV": 0.56, "0 to 0.3 eV": 0.22, "0 to 1.5 eV": 0.044}, "shares_at_the_fermi_level_percent": {"F 2p": 82, "Cu 3d": 16, "the rest": 1}, "states_at_the_fermi_level_per_eV_per_atom_of_its_element": {"Cu 3d": 1.79, "F 2p": 1.01}}, "ground_state": {"method": "r²SCAN", "program": "our DFT code", "energy_above_hull_meV_per_atom": 34, "magnetic_order": "ferromagnetic"}, "notes_on_the_results": {"notes": ["Within 1.5 eV of the Fermi level the density of states, per eV and atom and averaged over about 0.1 eV, is highest (3.06) at −0.80 eV. It stays above half of that from −1.48 to −0.63 eV. Within 1.5 eV of the Fermi level it is lowest (0.000) at +1.05 eV.", "The remaining notes are on the crystal's structure and ground state.", "The ground state's Fermi level lies less than 0.1 eV below a gap of about 1.9 eV, with 1 hole between them for every 15 atoms."]}, "run_times": {"this_property": ["Our DFT code, r²SCAN single point with density of states (15 atoms, 245 k-points, 1,521-point k-mesh for the density of states, spin-polarised): 72 s on 16 vCPUs (Intel Xeon)."]}}